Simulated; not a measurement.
{"formula": "Li4MgN3H3", "space_group": "Imm2", "property": "refractive index and optical absorption", "method": {"name": "r²SCAN by independent particles, moved to HSE06's gap, without excitons, local fields, phonons or spin–orbit coupling", "program": "dft", "known_error": "In our tests on 54 crystals with direct gaps over 1.2 eV, it missed the refractive index measured below the gap by 3% on average, while Abbe numbers were about a quarter too high, and absorption near the edge was often only half the measured."}, "notes": ["The remaining notes are on the crystal's structure and ground state.", "The gap in r²SCAN is typically 20 to 30% too narrow, by our tests."], "values": {"refractive_index_at_long_wavelengths": 1.82, "electronic_permittivity": 3.31, "refractive_index_at_589_nm": 1.86, "refractive_index_at_589_nm_by_polarisation": {"along a": 1.9, "along b": 1.88, "along c": 1.8}, "birefringence_at_long_wavelengths": 0.078, "birefringence_at_589_nm": 0.1, "abbe_number": 28, "onset_of_direct_absorption_at_1_per_μm_eV": 4.1, "onset_above_band_gap_eV": 0.04, "onset_of_direct_absorption_at_10_per_μm_eV": 5.23, "direct_absorption_at_589_nm_per_μm": 0, "efficiency_of_an_ideal_solar_cell_0.5_μm_thick_by_direct_absorption_percent": 0.0}, "structure": {"cell": {"a": 3.647, "b": 10.578, "c": 4.727}, "sites": [["Li", "4d", 0, 0.3203, -0.0026], ["Li", "4d", 0, 0.3268, 0.5], ["Mg", "2a", 0, 0, 0.0256], ["N", "2b", 0, 0.5, 0.7309], ["N", "4d", 0, 0.1668, 0.7633], ["H", "2b", 0, 0.5, 0.9469], ["H", "4d", 0, 0.1061, 0.5934]], "relaxed_in": "r²SCAN", "starting_structure": "a calculated one from the Materials Project"}, "ground_state": {"method": "r²SCAN", "program": "dft", "energy_above_hull_meV_per_atom": 0, "magnetic_order": "none"}, "notes_on_the_results": {"notes": ["Every transition is moved up by 0.72 eV, which makes the least direct gap 4.07 eV, as in HSE06. That is also its band gap.", "The transition across r²SCAN's least direct gap, at Γ, is allowed: its Kane energy 2|p|²/m is 2.37 eV, as a mean over polarisations (7.1 along a, 0.00 along b and 0.00 along c).", "Some polarisation reaches 1 per μm at 4.07 eV, and at 5.14 eV all of them do, a spread of 1.08 eV. By axis, it is first reached at 4.07 eV along a, 4.41 eV along b and 5.14 eV along c.", "Up to 11 eV, the mean ε₂, smoothed by 0.1 eV, has peaks of 3.6 at 7.4 eV and 3.3 at 9.3 eV.", "The onsets share the error of HSE06's gap. In our tests on crystals other than halides to which it gave 4 to 6 eV, HSE06 missed 14 measured band gaps by 0.4 eV on average, nearly always too narrow, and 28 edges of absorption by as much, either way."]}, "run_times": {"this_property": ["HSE06 single point with band energies (11 atoms, 64 k-points, bands at 1 k-point): 5 s on 16 vCPUs (AMD EPYC).", "r²SCAN single point with independent-particle optics (11 atoms, 200 k-points, 100-point k-mesh for the optics, 45 bands, k·p interpolation between the k-points): 39 s on 4 vCPUs (Intel Xeon).", "r²SCAN single point with independent-particle optics (11 atoms, 200 k-points, 1 k-point for the optics, 16 empty bands): 12 s on 4 vCPUs (AMD EPYC).", "Together these used 4.7 vCPU-minutes."]}}